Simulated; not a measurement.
{"formula": "Ba8Pd2Pt", "space_group": "C2/m", "property": "electric field gradients and quadrupole couplings", "method": {"name": "r²SCAN", "program": "our DFT code", "known_error": "These runs use's own PAW data, which differ from the ground state's."}, "notes": ["The gradients are for atoms at rest. Vzz is the tensor's principal value of largest size. A coupling is the size of eQVzz/h, for the isotope's tabulated quadrupole moment Q (Stone, IAEA, INDC(NDS)-0833, 2021). A site's number counts its element's sites in the structure's order.", "Spin–orbit coupling is left out, which can move the gradients at and beside Pt. In our tests it moved some heavy elements' by next to nothing, and Bi's in Bi₂Se₃ by over half.", "We haven't compared a gradient at Pt with measurement, so the known error doesn't cover it."], "caution": "Some of these results are doubtful; see the notes after them.", "structure": {"cell": {"a": 13.992, "b": 9.958, "c": 7.792, "beta": 107.41}, "sites": [["Ba", "4i", 0.1391, 0, 0.7576], ["Ba", "4i", 0.4184, 0, 0.2468], ["Ba", "8j", 0.1417, 0.2083, 0.2606], ["Pd", "4i", 0.3052, 0, 0.5387], ["Pt", "2a", 0, 0, 0]], "relaxed_in": "r²SCAN", "starting_structure": "a calculated one from the Alexandria database"}, "values": {"sites": {"Ba1": {"Vzz_1e21_V_per_m2": -7.8, "asymmetry": 0.31, "isotope": "137Ba", "quadrupole_coupling_size_MHz": 44.5, "highest_NQR_line_MHz": 22.6}, "Ba2": {"Vzz_1e21_V_per_m2": -4.06, "asymmetry": 0.25, "isotope": "137Ba", "quadrupole_coupling_size_MHz": 23.2, "highest_NQR_line_MHz": 11.7}, "Ba3": {"Vzz_1e21_V_per_m2": -5.91, "asymmetry": 0.76, "isotope": "137Ba", "quadrupole_coupling_size_MHz": 33.7, "highest_NQR_line_MHz": 18.4}, "Pd": {"Vzz_1e21_V_per_m2": -3.86, "asymmetry": 0.63, "isotope": "105Pd", "quadrupole_coupling_size_MHz": 61.5, "highest_NQR_line_MHz": 17.3}, "Pt": {"Vzz_1e21_V_per_m2": -8.81, "asymmetry": 0.35, "Vzz_axis": "along b"}}}, "ground_state": {"method": "r²SCAN", "program": "our DFT code", "energy_above_hull_meV_per_atom": 37, "magnetic_order": "none"}, "notes_on_the_results": {"notes": ["By Löwdin's projections in our DFT code, Pt's d orbitals hold 9.17 electrons, and dxy + dx²−y² − (dxz + dyz)/2 − dz² is −0.02, with z along the axis of Vzz. These counts move charge from anions to cations, so they compare only between sites with like neighbours, and to about 0.03 electron. A positive imbalance makes Vzz more positive, but uneven p orbitals, which aren't counted, often outweigh it.", "The gradient at Pd and Pt is what is left of large parts that cancel. In our repeats of gradients over 0.3 × 10²¹ V/m² that passed our other checks, our DFT code's and VASP's sizes differed by over a quarter at 3 of 36 sites of Pd.", "At Ba1, Ba2, Ba3 and Pd, a coarser mesh of k-points may change the gradient by up to a quarter, or by 0.04 × 10²¹ V/m² where it is small."]}, "run_times": {"this_property": ["Our DFT code, r²SCAN single point with electric field gradients (11 atoms, 392 k-points): 2.5 min on 4 vCPUs (Intel Xeon).", "Our DFT code, r²SCAN single point with electric field gradients on a coarser k-mesh as a check (11 atoms, 175 k-points): 64 s on 4 vCPUs (Intel Xeon).", "Our DFT code, r²SCAN single point (11 atoms, 175 k-points): 26 s on 16 vCPUs (AMD EPYC).", "Together these used 21 vCPU-minutes."]}}